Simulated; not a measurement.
{"formula": "KRhZnH6", "space_group": "P312", "property": "Bader charges", "method": {"name": "r²SCAN, with Bader's analysis of the density", "program": "our DFT code", "known_error": "In our tests on over 100 crystals, our DFT code's and VASP's mean charges of an element differed by 0.01 e in the median, and by about 0.3 e at most, in perchlorates, where our DFT code's match a calculation with all the electrons."}, "notes": ["A Bader charge is not an oxidation state: in a salt it's usually smaller, and in an alloy it also counts how the atoms share the space.", "Our own script averages the atoms' charges, and gives any maximum of the density on a bond between two like atoms of a non-metal or metalloid to those atoms.", "The remaining notes are on the crystal's structure and ground state.", "The gap in r²SCAN is typically 20 to 30% too narrow, by our tests."], "structure": {"cell": {"a": 4.61, "c": 5.749}, "sites": [["K", "1a", 0, 0, 0], ["Rh", "1d", "1/3", "2/3", 0.5], ["Zn", "1f", "2/3", "1/3", 0.5], ["H", "6l", 0.0397, 0.3839, 0.3293]], "relaxed_in": "r²SCAN", "starting_structure": "a calculated one from the Alexandria database"}, "values": {"mean_charges_e": {"K": 0.84, "Rh": 0.22, "Zn": 0.93, "H": -0.33}, "mean_basin_volumes_Å3": {"K": 22.2, "Rh": 18.1, "Zn": 12.7, "H": 8.5}}, "ground_state": {"method": "r²SCAN", "program": "our DFT code", "energy_above_hull_meV_per_atom": 12, "magnetic_order": "none"}, "run_times": {"this_property": ["Our DFT code, r²SCAN single point with Bader charges (9 atoms, 448 k-points): 13 s on 4 vCPUs (Intel Xeon)."]}}